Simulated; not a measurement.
{"formula": "Cs2PuS3", "space_group": "P2_1/m", "property": "band gap", "method": {"name": "HSE06, without phonons or spin–orbit coupling", "program": "dft", "known_error": "We have no test on such magnets, and in our tests on four magnetic dioxides of actinides HSE06 missed the measured gap by 0.3 eV on average."}, "notes": ["Spin–orbit coupling, which is left out, splits a partly filled f shell, and may change this gap markedly.", "The remaining notes are on the crystal's structure and ground state.", "A partly filled 5f shell has several states in r²SCAN, and a calculation can end in one that is up to 0.1 eV per atom above the lowest, with another gap and another ranking of the magnetic orders.", "r²SCAN puts the filled 5f levels of plutonium too high and the empty ones too low, so the real gap may be much wider than r²SCAN's.", "r²SCAN+rVV10 can choose the wrong magnetic order, or give one to a crystal that really has none."], "caution": "The crystal's structure or ground state is in some doubt; see the notes after the results.", "values": {"band_gap_eV": 1.62, "gap_type": "direct", "valence_top_at": "Γ", "conduction_bottom_at": "Γ", "least_direct_gap_eV": 1.62, "band_gap_with_spin_orbit_eV": null}, "structure": {"cell": {"a": 8.403, "b": 4.193, "c": 10.988, "beta": 95.6}, "sites": [["Cs", "2e", 0.0776, 0.25, 0.147], ["Cs", "2e", 0.7563, 0.25, 0.5239], ["Pu", "2e", 0.4174, 0.25, 0.8389], ["S", "2e", 0.1507, 0.25, 0.7048], ["S", "2e", 0.4624, 0.25, 0.2814], ["S", "2e", 0.6776, 0.25, 0.0172]], "relaxed_in": "r²SCAN+rVV10", "starting_structure": "a guess, made by putting other elements into another crystal's structure, and relaxing or resizing it with learned potentials"}, "ground_state": {"method": "r²SCAN+rVV10", "program": "dft", "energy_above_hull_meV_per_atom": 0, "band_gap_eV": 0.65, "band_gap_with_spin_orbit_eV": 0.52, "magnetic_order": "ferromagnetic", "kind_of_order_is_decided_in_this_method": false}, "notes_on_the_results": {"notes": ["Both edges belong to the majority spin.", "HSE06 with spin–orbit coupling isn't set up here for magnets. The change that the coupling makes in r²SCAN+rVV10 would leave a gap of 1.49 eV, but what it does to this partly filled shell there needn't hold in HSE06.", "The remaining notes are on the crystal's structure and ground state.", "The ground state's moments on plutonium are the spins alone, without the orbital moments that spin–orbit coupling brings. The real moments on plutonium, and their order, may be quite different, or they may vanish.", "The magnetic order is undecided, since the lowest states are too close to rank with confidence."]}, "run_times": {"this_property": ["HSE06 single point with band energies, 2 runs (12 atoms, 30 k-points, bands at 10 k-points, spin-polarised): 5.8 to 9.8 min each on 16 vCPUs.", "PBEsol+U single point, 2 runs (12 atoms, 8 k-points, spin-polarised): 15 to 44 s each on 4 vCPUs (Intel Xeon).", "PBEsol+U search for the lowest filling of the orbitals (12 atoms, 8 k-points, spin-polarised, light settings): 91 s on 4 vCPUs (Intel Xeon).", "Together these used 4.3 vCPU-hours."]}}